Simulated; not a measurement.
{"material": "monolayer h-BN on NiSi₂(110)", "family": "monolayer boron nitride on conductors", "design": {"channel": "h-BN", "contact": "NiSi2", "face": "(110)"}, "system": "monolayer h-BN on NiSi₂(110)", "channel": "h-BN", "contact": "NiSi₂", "contact_structure": "fluorite", "contact_face": "(110)", "method": "One unstrained sheet on a slab of the contact, relaxed in r²SCAN+rVV10 by our DFT code, with 0.1 eV of Gaussian smearing, from a structure that the learned potential PET-MAD had chosen and relaxed. The free sheet's HSE06 band edges, with spin–orbit shifts from r²SCAN in VASP, are placed by the electrostatic potential at the sheet's innermost atoms. The values are the cells' weighted mean.", "check_against_measurements": {"summary": "Against published spectra on nine clean conductors (graphite, and faces of Cu, Ni, Pt, Ir, Rh and Ru, such as those of Fernandez et al.), the hole barriers were all too low, by 0.49 eV on average. The change from one contact to another was 0.40 eV off (root mean square), against 0.93 for predicting no change, or 0.39 against 0.52 without Ni. Rh counts at the upper of its two bands, and Ru at an upper band that was read by eye from a figure of Brugger et al. (2008). With the value that they state, the change is 1.14 eV off, against 1.44. A tenth measured contact gave no result. The other properties, the metallic compounds and the layered conductors but graphite weren't compared. These figures are from single relaxations, with no second start close to the contact.", "properties": {"hole barrier": {"bar": "missed, with an error in a change of 1.14 eV if Ru counts at its source's own value, against a bar of 0.40 and 1.44 for predicting no change, though the least resolved change rests on the 0.40 eV that its upper band gives", "least_change_taken_as_resolved": "0.4 eV"}}}, "known_limit": "A grown sheet's large moiré, with its tightly and loosely bound regions, isn't represented. Free h-BN's calculated conduction edge lies at Γ and near the vacuum level, so it is probably a diffuse state outside the sheet, which a contact would move. It was shifted rigidly all the same. The barrier to the sheet's own band at K is about 0.5 eV higher.", "limits": "This is an ideal, clean and static contact to an undoped sheet, unlike a metal that is evaporated straight onto one. The free sheet's edges are moved rigidly, which leaves out the contact's screening of the gap and the mixing of their states. Barriers read from transistors can be far lower. Only pure Fe, Co and Ni have spin, and no charge density wave is looked for, though a contact's free top layer can relax into one. The sheet can shift one thin slab's work function by up to about 0.3 eV.", "definitions": "The electron barrier is the sheet's conduction edge less the Fermi level, and the hole barrier the Fermi level less its valence edge. The spacing is between the two facing planes of atoms. The work of separation parts the two without letting either relax.", "free_sheet": {"structure": "honeycomb", "lattice_A": [2.499, 2.499], "ionisation_energy_eV": 6.576, "electron_affinity_eV": 0.955}, "values": {"electron_barrier_eV": 3.318, "hole_barrier_eV": 2.303, "work_function_of_slab_underside_eV": 4.885, "vacuum_level_change_on_adding_sheet_eV": -0.545, "rigid_work_of_separation_J_per_m2": 0.311, "spacing_between_outer_planes_A": 3.53}, "cells": [{"contact_thickness": "5 planes", "contact_strains": [0.0067, -0.0136], "area_A2": 81.15, "weight": 0.5, "values": {"electron_barrier_eV": 3.399, "hole_barrier_eV": 2.221, "work_function_of_slab_underside_eV": 4.977, "vacuum_level_change_on_adding_sheet_eV": -0.556, "rigid_work_of_separation_J_per_m2": 0.308, "spacing_between_outer_planes_A": 3.541}, "largest_force_eV_per_A": 0.005, "structure_from_learned_potential": {"cell_A": [[-7.498, 0.0, 0.0], [3.749, -10.823, 0.0], [0.0, 0.0, 25.202]], "symbols": ["B", "N", "B", "N", "B", "N", "B", "N", "B", "N", "B", "N", "B", "N", "B", "N", "B", "N", "B", "N", "B", "N", "B", "N", "B", "N", "B", "N", "B", "N", "Si", "Si", "Si", "Si", "Si", "Si", "Si", "Si", "Ni", "Ni", "Ni", "Ni", "Si", "Si", "Si", "Si", "Si", "Si", "Si", "Si", "Ni", "Ni", "Ni", "Ni", "Si", "Si", "Si", "Si", "Si", "Si", "Si", "Si", "Ni", "Ni", "Ni", "Ni", "Si", "Si", "Si", "Si", "Si", "Si", "Si", "Si", "Ni", "Ni", "Ni", "Ni", "Si", "Si", "Si", "Si", "Si", "Si", "Si", "Si", "Ni", "Ni", "Ni", "Ni"], "positions_A": [[-7.437, -14.765, 18.185], [-7.437, -13.321, 18.189], [-8.687, -12.599, 18.187], [-8.686, -11.156, 18.194], [-9.936, -10.435, 18.194], [-9.936, -8.992, 18.197], [-11.186, -8.271, 18.201], [-11.186, -6.828, 18.2], [-4.937, -14.763, 18.185], [-4.937, -13.32, 18.194], [-6.187, -12.599, 18.188], [-6.187, -11.156, 18.194], [-7.436, -10.435, 18.192], [-7.437, -8.991, 18.192], [-8.686, -8.27, 18.187], [-8.686, -6.827, 18.183], [-9.936, -6.106, 18.187], [-9.937, -4.663, 18.188], [-2.439, -14.762, 18.184], [-2.439, -13.32, 18.192], [-3.688, -12.598, 18.196], [-3.687, -11.155, 18.202], [-4.937, -10.435, 18.197], [-4.937, -8.992, 18.2], [-6.187, -8.269, 18.185], [-6.187, -6.826, 18.177], [-7.437, -6.105, 18.181], [-7.437, -4.661, 18.191], [-4.937, -6.106, 18.185], [-4.937, -4.662, 18.187], [0.001, -0.098, 14.735], [0.002, -5.497, 14.725], [-3.749, -0.091, 14.725], [-3.748, -5.503, 14.72], [0.002, -2.615, 14.721], [0.001, -8.024, 14.727], [-3.748, -2.61, 14.727], [-3.75, -8.023, 14.713], [-1.878, -4.058, 14.618], [-1.879, -9.471, 14.618], [-5.622, -4.058, 14.617], [1.874, -9.471, 14.618], [-1.875, -8.117, 12.813], [-5.624, -2.706, 12.813], [1.875, -8.117, 12.813], [-1.875, -2.706, 12.813], [-5.624, 0.0, 12.813], [1.875, -5.411, 12.813], [-1.875, 0.0, 12.813], [-1.875, -5.411, 12.813], [0.0, -1.353, 12.68], [0.0, -6.764, 12.68], [-3.749, -1.353, 12.68], [-3.749, -6.764, 12.68], [0.0, -5.411, 10.852], [-3.749, 0.0, 10.852], [-3.749, -5.411, 10.852], [0.0, 0.0, 10.852], [0.0, -8.117, 10.852], [-3.749, -2.706, 10.852], [-3.749, -8.117, 10.852], [0.0, -2.706, 10.852], [-1.875, -9.47, 10.86], [-5.624, -4.059, 10.86], [1.875, -9.47, 10.86], [-1.875, -4.059, 10.86], [-5.624, -2.706, 8.922], [1.875, -8.117, 8.922], [-1.875, -2.706, 8.922], [-1.875, -8.117, 8.922], [1.875, -5.411, 8.922], [-1.875, 0.0, 8.922], [-1.875, -5.411, 8.922], [-5.624, 0.0, 8.922], [0.0, -6.764, 9.01], [-3.749, -1.353, 9.01], [-3.749, -6.764, 9.01], [0.0, -1.353, 9.01], [-3.749, 0.0, 7.0], [-3.749, -5.411, 7.0], [0.0, 0.0, 7.0], [0.0, -5.411, 7.0], [-3.749, -2.706, 7.0], [-3.749, -8.117, 7.0], [0.0, -2.706, 7.0], [0.0, -8.117, 7.0], [-5.624, -4.059, 7.124], [1.875, -9.47, 7.124], [-1.875, -4.059, 7.124], [-1.875, -9.47, 7.124]]}, "structure_after_dft": {"cell_A": [[-7.498, 0.0, 0.0], [3.749, -10.823, 0.0], [0.0, 0.0, 25.202]], "symbols": ["B", "N", "B", "N", "B", "N", "B", "N", "B", "N", "B", "N", "B", "N", "B", "N", "B", "N", "B", "N", "B", "N", "B", "N", "B", "N", "B", "N", "B", "N", "Si", "Si", "Si", "Si", "Si", "Si", "Si", "Si", "Ni", "Ni", "Ni", "Ni", "Si", "Si", "Si", "Si", "Si", "Si", "Si", "Si", "Ni", "Ni", "Ni", "Ni", "Si", "Si", "Si", "Si", "Si", "Si", "Si", "Si", "Ni", "Ni", "Ni", "Ni", "Si", "Si", "Si", "Si", "Si", "Si", "Si", "Si", "Ni", "Ni", "Ni", "Ni", "Si", "Si", "Si", "Si", "Si", "Si", "Si", "Si", "Ni", "Ni", "Ni", "Ni"], "positions_A": [[-7.436, -14.763, 18.202], [-7.436, -13.32, 18.225], [-8.686, -12.598, 18.221], [-8.686, -11.156, 18.226], [-9.936, -10.435, 18.215], [-9.936, -8.992, 18.198], [-11.186, -8.269, 18.2], [-11.186, -6.827, 18.211], [-4.936, -14.763, 18.201], [-4.937, -13.32, 18.221], [-6.186, -12.598, 18.221], [-6.187, -11.156, 18.226], [-7.436, -10.435, 18.217], [-7.436, -8.991, 18.209], [-8.686, -8.269, 18.196], [-8.686, -6.827, 18.197], [-9.936, -6.106, 18.194], [-9.936, -4.662, 18.192], [-2.438, -14.763, 18.201], [-2.438, -13.32, 18.22], [-3.687, -12.598, 18.223], [-3.687, -11.156, 18.233], [-4.937, -10.435, 18.215], [-4.937, -8.992, 18.199], [-6.187, -8.269, 18.196], [-6.186, -6.827, 18.195], [-7.436, -6.106, 18.192], [-7.436, -4.662, 18.203], [-4.937, -6.106, 18.195], [-4.937, -4.662, 18.194], [-0.0, -0.109, 14.696], [0.0, -5.515, 14.696], [-3.75, -0.103, 14.696], [-3.75, -5.517, 14.688], [-0.0, -2.604, 14.695], [0.001, -8.013, 14.697], [-3.749, -2.598, 14.697], [-3.749, -8.01, 14.688], [-1.877, -4.059, 14.613], [-1.877, -9.469, 14.614], [-5.622, -4.059, 14.612], [1.878, -9.47, 14.613], [-1.875, -8.117, 12.792], [-5.624, -2.706, 12.792], [1.875, -8.117, 12.792], [-1.875, -2.706, 12.792], [-5.624, 0.0, 12.792], [1.875, -5.411, 12.792], [-1.875, 0.0, 12.792], [-1.875, -5.411, 12.792], [0.0, -1.353, 12.68], [0.0, -6.764, 12.68], [-3.749, -1.353, 12.68], [-3.749, -6.764, 12.68], [0.0, -5.411, 10.839], [-3.749, 0.0, 10.839], [-3.749, -5.411, 10.839], [0.0, 0.0, 10.839], [0.0, -8.117, 10.839], [-3.749, -2.706, 10.839], [-3.749, -8.117, 10.839], [0.0, -2.706, 10.839], [-1.875, -9.47, 10.851], [-5.624, -4.059, 10.851], [1.875, -9.47, 10.851], [-1.875, -4.059, 10.851], [-5.624, -2.706, 8.911], [1.875, -8.117, 8.911], [-1.875, -2.706, 8.911], [-1.875, -8.117, 8.911], [1.875, -5.411, 8.911], [-1.875, 0.0, 8.911], [-1.875, -5.411, 8.911], [-5.624, 0.0, 8.911], [0.0, -6.764, 8.993], [-3.749, -1.353, 8.993], [-3.749, -6.764, 8.993], [0.0, -1.353, 8.993], [-3.749, 0.0, 7.017], [-3.749, -5.411, 7.017], [0.0, 0.0, 7.017], [0.0, -5.411, 7.017], [-3.749, -2.706, 7.017], [-3.749, -8.117, 7.017], [0.0, -2.706, 7.017], [0.0, -8.117, 7.017], [-5.624, -4.059, 7.109], [1.875, -9.47, 7.109], [-1.875, -4.059, 7.109], [-1.875, -9.47, 7.109]]}}, {"contact_thickness": "6 planes", "contact_strains": [0.0067, -0.0136], "area_A2": 81.15, "weight": 0.5, "values": {"electron_barrier_eV": 3.237, "hole_barrier_eV": 2.384, "work_function_of_slab_underside_eV": 4.794, "vacuum_level_change_on_adding_sheet_eV": -0.534, "rigid_work_of_separation_J_per_m2": 0.314, "spacing_between_outer_planes_A": 3.518}, "largest_force_eV_per_A": 0.009, "structure_from_learned_potential": {"cell_A": [[-7.498, 0.0, 0.0], [3.749, -10.823, 0.0], [0.0, 0.0, 27.079]], "symbols": ["B", "N", "B", "N", "B", "N", "B", "N", "B", "N", "B", "N", "B", "N", "B", "N", "B", "N", "B", "N", "B", "N", "B", "N", "B", "N", "B", "N", "B", "N", "Si", "Si", "Si", "Si", "Si", "Si", "Si", "Si", "Ni", "Ni", "Ni", "Ni", "Si", "Si", "Si", "Si", "Si", "Si", "Si", "Si", "Ni", "Ni", "Ni", "Ni", "Si", "Si", "Si", "Si", "Si", "Si", "Si", "Si", "Ni", "Ni", "Ni", "Ni", "Si", "Si", "Si", "Si", "Si", "Si", "Si", "Si", "Ni", "Ni", "Ni", "Ni", "Si", "Si", "Si", "Si", "Si", "Si", "Si", "Si", "Ni", "Ni", "Ni", "Ni", "Si", "Si", "Si", "Si", "Si", "Si", "Si", "Si", "Ni", "Ni", "Ni", "Ni"], "positions_A": [[-8.685, -8.258, 20.065], [-8.684, -6.815, 20.062], [-9.934, -6.094, 20.068], [-9.934, -4.651, 20.073], [-11.184, -3.93, 20.073], [-11.184, -2.486, 20.079], [-12.434, -1.764, 20.072], [-12.434, -0.322, 20.076], [-6.185, -8.257, 20.062], [-6.185, -6.814, 20.057], [-7.435, -6.093, 20.061], [-7.435, -4.65, 20.073], [-8.684, -3.928, 20.069], [-8.684, -2.485, 20.077], [-9.934, -1.764, 20.073], [-9.934, -0.322, 20.074], [-11.184, 0.4, 20.072], [-11.184, 1.844, 20.071], [-3.686, -8.259, 20.075], [-3.686, -6.816, 20.078], [-4.935, -6.094, 20.067], [-4.935, -4.651, 20.074], [-6.186, -3.928, 20.068], [-6.186, -2.485, 20.074], [-7.435, -1.764, 20.076], [-7.435, -0.32, 20.079], [-8.685, 0.4, 20.072], [-8.684, 1.843, 20.072], [-6.185, 0.4, 20.072], [-6.185, 1.843, 20.073], [0.001, -0.103, 16.618], [0.001, -5.502, 16.606], [-3.749, -0.096, 16.607], [-3.748, -5.509, 16.603], [0.001, -2.611, 16.603], [0.001, -8.019, 16.61], [-3.748, -2.605, 16.61], [-3.749, -8.018, 16.594], [-1.879, -4.058, 16.517], [-1.879, -9.471, 16.517], [-5.622, -4.058, 16.516], [1.874, -9.471, 16.516], [-1.875, -8.117, 14.716], [-5.624, -2.706, 14.716], [1.875, -8.117, 14.716], [-1.875, -2.706, 14.716], [-5.624, 0.0, 14.716], [1.875, -5.411, 14.716], [-1.875, 0.0, 14.716], [-1.875, -5.411, 14.716], [0.0, -1.353, 14.546], [0.0, -6.764, 14.546], [-3.749, -1.353, 14.546], [-3.749, -6.764, 14.546], [0.0, -5.411, 12.727], [-3.749, 0.0, 12.727], [-3.749, -5.411, 12.727], [0.0, 0.0, 12.727], [0.0, -8.117, 12.727], [-3.749, -2.706, 12.727], [-3.749, -8.117, 12.727], [0.0, -2.706, 12.727], [-1.875, -9.47, 12.775], [-5.624, -4.059, 12.775], [1.875, -9.47, 12.775], [-1.875, -4.059, 12.775], [-5.624, -2.706, 10.865], [1.875, -8.117, 10.865], [-1.875, -2.706, 10.865], [-1.875, -8.117, 10.865], [1.875, -5.411, 10.865], [-1.875, 0.0, 10.865], [-1.875, -5.411, 10.865], [-5.624, 0.0, 10.865], [0.0, -6.764, 10.818], [-3.749, -1.353, 10.818], [-3.749, -6.764, 10.818], [0.0, -1.353, 10.818], [-3.749, 0.0, 8.895], [-3.749, -5.411, 8.895], [0.0, 0.0, 8.895], [0.0, -5.411, 8.895], [-3.749, -2.706, 8.895], [-3.749, -8.117, 8.895], [0.0, -2.706, 8.895], [0.0, -8.117, 8.895], [-5.624, -4.059, 9.036], [1.875, -9.47, 9.036], [-1.875, -4.059, 9.036], [-1.875, -9.47, 9.036], [1.875, -8.117, 7.0], [-1.875, -2.706, 7.0], [-1.875, -8.117, 7.0], [-5.624, -2.706, 7.0], [-1.875, 0.0, 7.0], [-1.875, -5.411, 7.0], [-5.624, 0.0, 7.0], [1.875, -5.411, 7.0], [-3.749, -1.353, 7.101], [-3.749, -6.764, 7.101], [0.0, -1.353, 7.101], [0.0, -6.764, 7.101]]}, "structure_after_dft": {"cell_A": [[-7.498, 0.0, 0.0], [3.749, -10.823, 0.0], [0.0, 0.0, 27.079]], "symbols": ["B", "N", "B", "N", "B", "N", "B", "N", "B", "N", "B", "N", "B", "N", "B", "N", "B", "N", "B", "N", "B", "N", "B", "N", "B", "N", "B", "N", "B", "N", "Si", "Si", "Si", "Si", "Si", "Si", "Si", "Si", "Ni", "Ni", "Ni", "Ni", "Si", "Si", "Si", "Si", "Si", "Si", "Si", "Si", "Ni", "Ni", "Ni", "Ni", "Si", "Si", "Si", "Si", "Si", "Si", "Si", "Si", "Ni", "Ni", "Ni", "Ni", "Si", "Si", "Si", "Si", "Si", "Si", "Si", "Si", "Ni", "Ni", "Ni", "Ni", "Si", "Si", "Si", "Si", "Si", "Si", "Si", "Si", "Ni", "Ni", "Ni", "Ni", "Si", "Si", "Si", "Si", "Si", "Si", "Si", "Si", "Ni", "Ni", "Ni", "Ni"], "positions_A": [[-8.681, -8.259, 20.057], [-8.682, -6.817, 20.057], [-9.932, -6.096, 20.052], [-9.932, -4.652, 20.05], [-11.182, -3.93, 20.061], [-11.181, -2.488, 20.086], [-12.431, -1.766, 20.081], [-12.431, -0.323, 20.086], [-6.183, -8.259, 20.057], [-6.182, -6.817, 20.055], [-7.432, -6.096, 20.053], [-7.432, -4.652, 20.067], [-8.681, -3.93, 20.062], [-8.682, -2.487, 20.081], [-9.932, -1.766, 20.081], [-9.932, -0.323, 20.086], [-11.181, 0.398, 20.079], [-11.181, 1.842, 20.074], [-3.683, -8.259, 20.058], [-3.683, -6.817, 20.069], [-4.933, -6.096, 20.053], [-4.933, -4.652, 20.052], [-6.183, -3.93, 20.062], [-6.183, -2.487, 20.08], [-7.432, -1.766, 20.082], [-7.432, -0.323, 20.093], [-8.682, 0.398, 20.075], [-8.682, 1.841, 20.058], [-6.182, 0.398, 20.074], [-6.182, 1.841, 20.056], [0.001, -0.102, 16.567], [0.002, -5.508, 16.566], [-3.748, -0.096, 16.566], [-3.748, -5.51, 16.558], [-0.001, -2.611, 16.565], [-0.001, -8.02, 16.566], [-3.75, -2.605, 16.567], [-3.75, -8.018, 16.558], [-1.877, -4.059, 16.52], [-1.878, -9.469, 16.521], [-5.621, -4.058, 16.519], [1.878, -9.47, 16.52], [-1.875, -8.117, 14.707], [-5.624, -2.706, 14.707], [1.875, -8.117, 14.707], [-1.875, -2.706, 14.707], [-5.624, 0.0, 14.707], [1.875, -5.411, 14.707], [-1.875, 0.0, 14.707], [-1.875, -5.411, 14.707], [0.0, -1.353, 14.534], [0.0, -6.764, 14.534], [-3.749, -1.353, 14.534], [-3.749, -6.764, 14.534], [0.0, -5.411, 12.714], [-3.749, 0.0, 12.714], [-3.749, -5.411, 12.714], [0.0, 0.0, 12.714], [0.0, -8.117, 12.714], [-3.749, -2.706, 12.714], [-3.749, -8.117, 12.714], [0.0, -2.706, 12.714], [-1.875, -9.47, 12.793], [-5.624, -4.059, 12.793], [1.875, -9.47, 12.793], [-1.875, -4.059, 12.793], [-5.624, -2.706, 10.874], [1.875, -8.117, 10.874], [-1.875, -2.706, 10.874], [-1.875, -8.117, 10.874], [1.875, -5.411, 10.874], [-1.875, 0.0, 10.874], [-1.875, -5.411, 10.874], [-5.624, 0.0, 10.874], [0.0, -6.764, 10.805], [-3.749, -1.353, 10.805], [-3.749, -6.764, 10.805], [0.0, -1.353, 10.805], [-3.749, 0.0, 8.896], [-3.749, -5.411, 8.896], [0.0, 0.0, 8.896], [0.0, -5.411, 8.896], [-3.749, -2.706, 8.896], [-3.749, -8.117, 8.896], [0.0, -2.706, 8.896], [0.0, -8.117, 8.896], [-5.624, -4.059, 9.048], [1.875, -9.47, 9.048], [-1.875, -4.059, 9.048], [-1.875, -9.47, 9.048], [1.875, -8.117, 7.047], [-1.875, -2.706, 7.047], [-1.875, -8.117, 7.047], [-5.624, -2.706, 7.047], [-1.875, 0.0, 7.047], [-1.875, -5.411, 7.047], [-5.624, 0.0, 7.047], [1.875, -5.411, 7.047], [-3.749, -1.353, 7.1], [-3.749, -6.764, 7.1], [0.0, -1.353, 7.1], [0.0, -6.764, 7.1]]}}], "notes_on_the_results": {"notes": ["in the first cell, a second start, pressed to 2.2 Å from the contact, found no lower minimum close to it", "in the second cell, a second start, pressed to 2.2 Å from the contact, found no lower minimum close to it"]}, "run_times": ["starting structure from the learned potential PET-MAD, 2 runs (90 to 102 atoms): 82 to 127 s each on 16 vCPUs (AMD EPYC).", "r²SCAN+rVV10 relaxation in our DFT code, 3 runs (90 atoms): 155 to 2,485 s each on 16 vCPUs (AMD EPYC, Intel Xeon).", "r²SCAN+rVV10 single point in our DFT code, 2 runs (90 to 102 atoms): 74 to 94 s each on 60 vCPUs (AMD EPYC).", "r²SCAN+rVV10 single points on the whole and its two parts in our DFT code (90 atoms): 154 s on 16 vCPUs (AMD EPYC).", "r²SCAN+rVV10 relaxation in our DFT code, 3 runs (102 atoms): 101 to 722 s each on 60 vCPUs (AMD EPYC).", "r²SCAN+rVV10 single points on the whole and its two parts in our DFT code (102 atoms): 174 s on 60 vCPUs (AMD EPYC)."]}